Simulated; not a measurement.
{"formula": "Ba2Zn2F9", "space_group": "Pnma", "property": "effective masses", "method": {"name": "HSE06 without spin–orbit coupling or phonons, as the bare bands' conductivity masses, averaged over each edge's carriers at 300 K", "program": "dft"}, "notes": ["The remaining notes are on the crystal's structure and ground state.", "Without a U, r²SCAN can turn an insulating oxide or halide with moments into a metal.", "r²SCAN can give a metal moments that are too large, or that the real one lacks, and can choose the wrong order."], "caution": "Some of these results are doubtful; see the notes after them.", "values": {"electron_mass_mₑ": 2.1, "electron_mass_in_the_lightest_direction_mₑ": 1.4, "electron_mass_in_the_heaviest_direction_mₑ": 5.5, "electron_density_of_states_mass_mₑ": 1.3, "effective_density_of_conduction_states_at_300_K_per_cm3": 3.7e+19, "hole_mass_mₑ": 4.9, "hole_mass_in_the_lightest_direction_mₑ": 2.0, "hole_mass_in_the_heaviest_direction_mₑ": 36, "hole_density_of_states_mass_mₑ": 5.9, "effective_density_of_valence_states_at_300_K_per_cm3": 3.6e+20}, "structure": {"cell": {"a": 17.663, "b": 5.625, "c": 7.405}, "sites": [["Ba", "4c", 0.0373, 0.25, 0.2205], ["Ba", "4c", 0.2817, 0.25, 0.4404], ["Zn", "4c", 0.0848, 0.25, 0.7392], ["Zn", "4c", 0.3708, 0.25, 0.9136], ["F", "4c", 0.1917, 0.25, 0.731], ["F", "4c", 0.2855, 0.25, 0.0722], ["F", "4c", 0.4705, 0.25, 0.7641], ["F", "8d", 0.0756, 0.5013, 0.5525], ["F", "8d", 0.0808, 0.0004, 0.9229], ["F", "8d", 0.1672, 0.501, 0.2588]], "relaxed_in": "r²SCAN", "starting_structure": "a guess, made by putting other elements into another crystal's structure, and relaxing or resizing it with learned potentials"}, "ground_state": {"method": "r²SCAN", "program": "dft", "energy_above_hull_meV_per_atom": 0, "magnetic_order": "ferromagnetic", "kind_of_order_is_decided_in_this_method": false}, "notes_on_the_results": {"notes": ["Electrons at 300 K, from the DFT code's levels in HSE06, without spin–orbit coupling, which isn't set up here for magnets. The sums are on a k-mesh of 1,024 points, which is filled where there are carriers. HSE06's levels were found at 112 distinct points, and give a gap of 0.18 eV. The electrons lie in one valley at Γ.", "Over all their valleys, the conductivity mass is 1.36 mₑ along b, 1.86 along a and 5.48 along c, with a harmonic mean of 2.06. The density-of-states mass is 1.29 mₑ, and so the complexity factor is 0.5, which is that mass over the conductivity mass's harmonic mean in all three directions, both unrounded, to the power 3/2. Somewhere among the calculated states within 0.1 eV of the edge, the band meets the next of its spin.", "The electrons' edge is of the minority spin. The density-of-states mass is that of one band with both spins which would hold as many carriers. The masses are averaged over any magnetic domains, with the moments held in their order, which a real crystal may have lost at 300 K.", "The least direct gap is only 0.18 eV. Light masses often go nearly as that gap, and then share HSE06's error in it. Their mean at 300 K can be well above the mass at the edge itself.", "Holes at 300 K, from the DFT code's levels in HSE06, without spin–orbit coupling, which isn't set up here for magnets. The sums are on a k-mesh of 1,600 points, which is filled where there are carriers. HSE06's levels were found at 398 distinct points, and give a gap of 0.18 eV. The holes lie in one valley at Γ.", "Over all their valleys, the conductivity mass is 2.00 mₑ along b, 12.0 along a and 36.0 along c, with a harmonic mean of 4.91. The density-of-states mass is 5.92 mₑ, and so the complexity factor is 1.3, which is that mass over the conductivity mass's harmonic mean in all three directions, both unrounded, to the power 3/2. Somewhere among the calculated states within 0.1 eV of the edge, the band meets the next of its spin.", "The holes' edge is of the minority spin. The density-of-states mass is that of one band with both spins which would hold as many carriers. The masses are averaged over any magnetic domains, with the moments held in their order, which a real crystal may have lost at 300 K.", "These values aren't quite converged: between two k-meshes the masses differ by up to 5%, and the complexity factors by up to 7%.", "Real carriers in bands so narrow often hop as small polarons, which are left out.", "The remaining notes are on the crystal's structure and ground state.", "The magnetic order is undecided, since the lowest states are too close to rank with confidence.", "The ground state's Fermi level lies about 0.2 eV below a gap of about 6.3 eV, with 4 holes between them for every 52 atoms."], "on_the_method": {"known_error": "We have no test on magnets or on bands so narrow or on so narrow a gap, and in our tests on 15 crystals without moments and with gaps over 1 eV, HSE06's electron masses were typically 10% from the measured ones, while holes' are less sure."}}, "run_times": {"this_property": ["HSE06 single point with band energies, 70 runs (52 atoms, 12 k-points, spin-polarised): from 9.3 min (bands at 4 k-points) to 54 min (bands at 8 k-points) on 32 vCPUs, summing to 24 h."]}}